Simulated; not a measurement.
{"formula": "Na3NpV2Se6", "space_group": "C2/m", "property": "relaxed structure and formation energy", "method": {"name": "r²SCAN", "program": "dft", "known_error": "On compounds of Pa to Cm in our tests, with or without rVV10, it missed over 50 measured formation enthalpies by 0.07 to 0.08 eV per atom and 147 volumes by 2.2% on average."}, "notes": ["A learned potential took the relaxation's first steps, and DFT finished it. No distortion of lower symmetry was looked for, except any that an order of spins or orbitals brings, so the crystal may be unstable against one.", "The values with spin–orbit coupling rest on a further run, with no atom moved and the spins started along c. All the others leave it out. With Pa to Cm we haven't tested the coupling's effect on the formation energy against measurement, and it can differ much between functionals and between programs.", "The hull is built from a list of measured and predicted phases of these elements, in the same method. Most of those were relaxed by a learned potential and then loosely by DFT, which in a few left the potential's cell as it was.", "In our tests the cohesive energies of 22 transition metals missed by 0.4 eV per atom on average, and a compound carries its elements' errors in proportion.", "In our tests the cohesive energies of Th to Cm missed by up to 1 eV per atom.", "The states at the Fermi level are averaged over about 0.1 eV.", "A label such as Na1 counts that element's sites, in the structure's order.", "The formation energy is relative to bcc Na, α-Np, bcc V and trigonal Se.", "Our list of phases has no other structure of this formula, so none was compared.", "A partly filled 5f shell has several states in r²SCAN, and a calculation can end in one that is up to 0.1 eV per atom above the lowest, with another gap and another ranking of the magnetic orders.", "The moments on neptunium are the spins alone, without the orbital moment, which opposes the spin and is usually as large or larger. The real moments on neptunium, and their order, may be quite different, or they may vanish.", "Neptunium has no stable isotope, so this crystal is radioactive.", "Without a U, r²SCAN can turn an insulating sulfide or selenide with moments into a metal, as r²SCAN did GaV₄S₈ in our tests, though most such metals had no gap in HSE06 either.", "r²SCAN can give a metal moments that are too large, or that the real one lacks, and can choose the wrong order."], "caution": "Some of these results are doubtful; see the notes after them.", "values": {"formation_energy_eV_per_atom": -1.37, "energy_above_hull_meV_per_atom": 0, "cohesive_energy_eV_per_atom": 4.04, "band_gap_eV": 0.0, "states_at_fermi_level_per_eV_per_atom": 0.67, "unenhanced_sommerfeld_coefficient_mJ_per_K2_per_mol_of_atoms": 1.58, "density_g_per_cm3": 5.36, "volume_Å3_per_atom": 22.78, "magnetic_order": "ferromagnetic", "kind_of_order_is_decided_in_this_method": false, "net_moment_μB_per_formula_unit": 8.0, "formation_energy_with_spin_orbit_eV_per_atom": -1.365, "band_gap_with_spin_orbit_eV": 0.0, "states_at_fermi_level_with_spin_orbit_per_eV_per_atom": 0.66, "dimensions_of_bonding": 3, "is_polar": false, "nearest_neighbours_Å": {"V–Se": 2.64, "Np–Se": 2.82, "Na–Se": 2.89}, "neighbours": {"Na1": "6 Se (2 at 2.89 and 4 at 3.04 Å) [NaSe₆ octahedron, angles 80 to 100°]", "Na2": "6 Se (2 at 2.91, 2 at 3.01 and 2 at 3.05 Å) [NaSe₆ octahedron, angles 79 to 101°]", "Np": "6 Se at 2.82 Å [NpSe₆ octahedron, angles 85 to 95°]", "V": "6 Se (2 at 2.64 and 4 at 2.65 Å) [VSe₆ octahedron, angles 84 to 93°]", "Se1": "2 V at 2.65 Å, 1 Np at 2.82 Å and 3 Na (1 at 2.89 and 2 at 3.01 Å)", "Se2": "2 V at 2.64 and 2.65 Å, 1 Np at 2.82 Å and 3 Na (1 at 2.91, 1 at 3.04 and 1 at 3.05 Å)"}, "shortest_distances_of_other_pairs_Å": {"Na–Na": 3.81, "V–V": 3.9, "Np–V": 3.9}, "lowest_mixture_of_other_formulas": [{"formula": "NaVSe2", "space_group": "C2/m", "share_of_atoms": 0.667, "formation_energy_eV_per_atom": -1.151, "structure_is_by_analogy": true}, {"formula": "NaNpSe2", "space_group": "R-3m", "share_of_atoms": 0.333, "formation_energy_eV_per_atom": -1.793, "structure_is_from": "OQMD"}], "energy_above_that_mixture_meV_per_atom": -5}, "structure": {"cell": {"a": 6.774, "b": 11.74, "c": 7.241, "beta": 108.33}, "sites": [["Na", "2a", 0, 0, 0], ["Na", "4g", 0, 0.3378, 0], ["Np", "2d", 0, 0.5, 0.5], ["V", "4h", 0, 0.1675, 0.5], ["Se", "4i", 0.2178, 0, 0.7152], ["Se", "8j", 0.2505, 0.1769, 0.2838]], "relaxed_in": "r²SCAN", "before_relaxation": {"source": "a calculated one from the Alexandria database", "space_group": "C2/m", "cell": {"a": 6.717, "b": 11.641, "c": 7.35, "beta": 107.93}, "sites": [["Na", "2a", 0, 0, 0], ["Na", "4g", 0, 0.339, 0], ["Np", "2d", 0, 0.5, 0.5], ["V", "4h", 0, 0.1676, 0.5], ["Se", "4i", 0.2141, 0, 0.7131], ["Se", "8j", 0.2498, 0.1785, 0.2861]]}}, "notes_on_the_results": {"notes": ["Through its 6 Se, each Na shares edges with 6 Na, 2 Np and 4 V, and corners with 2 Np and 4 V. Through its 6 Se, Np shares edges with 6 Na and 6 V, and corners with 6 Na. Through its 6 Se, V shares edges with 6 Na, 3 Np and 3 V, and corners with 6 Na.", "The relaxed crystal is itself among the listed phases, one from Alexandria.", "The magnetic order is undecided, since the lowest states are too close to rank with confidence.", "Its Fermi level lies about 0.1 eV below a gap of about 0.6 eV, with 1 hole between them for every 12 atoms. r²SCAN puts the filled 5f levels of neptunium too high and the empty ones too low, which can close a gap, and then makes its magnetic order unreliable."]}, "run_times": {"relaxation_and_ground_state": ["The learned potential PET-OMat, first guess at the structure, which DFT may not use (12 atoms): 12 s on 4 vCPUs (Intel Xeon).", "r²SCAN single point (12 atoms, 36 k-points, spin-polarised): 2.1 min on 4 vCPUs (Intel Xeon).", "r²SCAN single point, 24 runs (spin-polarised): from 12 s (12 atoms, 144 k-points, light settings) to 7.4 min (24 atoms, 90 k-points, light settings) on 16 vCPUs, summing to 38 min.", "r²SCAN relaxation, 2 runs (spin-polarised): 1.8 min (12 atoms, 180 k-points, 6 steps) and 4.2 min (24 atoms, 84 k-points, 7 steps) on 16 vCPUs (AMD EPYC).", "r²SCAN single point with band energies, 2 runs (12 atoms, 360 k-points, spin-polarised): 2.2 min (bands at 21 k-points) and 2.8 min (bands at 272 k-points) on 16 vCPUs (Intel Xeon).", "r²SCAN single point with density of states (12 atoms, 80 k-points, 640-point k-mesh for the density of states, spin-polarised): 54 s on 16 vCPUs (Intel Xeon).", "r²SCAN+SOC single point with density of states (12 atoms, 80 k-points, 640-point k-mesh for the density of states): 5.0 min on 16 vCPUs (Intel Xeon).", "Together these used 15 vCPU-hours."]}}